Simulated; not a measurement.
{"formula": "CsRb2PaS4", "space_group": "C2/m", "property": "electric field gradients and quadrupole couplings", "method": {"name": "r²SCAN+rVV10", "program": "dft", "known_error": "In our tests on 74 crystals, 83 quadrupole couplings of various elements lay typically 10% from the measured ones, and within 25% four times in five, though small ones can be far off."}, "notes": ["The gradients are for atoms at rest. Vzz is the tensor's principal value of largest size. A coupling is the size of eQVzz/h, for the isotope's tabulated quadrupole moment Q (Stone, IAEA, INDC(NDS)-0833, 2021). A site's number counts its element's sites in the structure's order. The gradients are calculated with harder PAW data than usual, which can change the gradients at elements other than Pa by about a tenth.", "Spin–orbit coupling is left out, which can move the gradients at and beside Pa. In our tests it moved some heavy elements' by next to nothing, and Bi's in Bi₂Se₃ by over half.", "The remaining notes are on the crystal's structure and ground state.", "Few compounds of Pa have been made, so a missing competing phase is likelier than usual.", "The gap in r²SCAN+rVV10 is typically 20 to 30% too narrow, by our tests.", "With spin–orbit coupling a gap in r²SCAN+rVV10 is usually too narrow, so it needn't be nearer the real one than the gap without."], "caution": "Some of these results are doubtful; see the notes after them.", "values": {"sites": {"Cs": {"Vzz_1e21_V_per_m2": -19.4, "asymmetry": 0.27, "isotope": "133Cs", "quadrupole_coupling_size_MHz": 1.61, "highest_NQR_line_MHz": 0.342}, "Rb": {"Vzz_1e21_V_per_m2": -2.8, "asymmetry": 0.51, "isotope": "87Rb", "quadrupole_coupling_size_MHz": 9.04, "highest_NQR_line_MHz": 4.71}, "Pa": {"Vzz_1e21_V_per_m2": 31.8, "asymmetry": 0.65, "Vzz_axis": "at 89° to its shortest bond (to S)"}, "S1": {"Vzz_1e21_V_per_m2": -3.31, "asymmetry": 0.2, "isotope": "33S", "quadrupole_coupling_size_MHz": 5.56, "highest_NQR_line_MHz": 2.8}, "S2": {"Vzz_1e21_V_per_m2": -1.36, "asymmetry": 0.89, "isotope": "33S", "quadrupole_coupling_size_MHz": 2.28, "highest_NQR_line_MHz": 1.28}}}, "structure": {"cell": {"a": 14.873, "b": 4.214, "c": 8.31, "beta": 105.88}, "sites": [["Cs", "2a", 0, 0, 0], ["Rb", "4i", 0.2694, 0, 0.7605], ["Pa", "2d", 0, 0.5, 0.5], ["S", "4i", 0.0973, 0, 0.4186], ["S", "4i", 0.3888, 0, 0.2036]], "relaxed_in": "r²SCAN+rVV10", "starting_structure": "a calculated one from the Alexandria database"}, "ground_state": {"method": "r²SCAN+rVV10", "program": "dft", "energy_above_hull_meV_per_atom": 3, "magnetic_order": "none"}, "notes_on_the_results": {"notes": ["Where the asymmetry is near 1, Vzz's sign and axis say little."]}, "run_times": {"this_property": ["r²SCAN+rVV10 single point with electric field gradients (8 atoms, 160 k-points, 800 eV cutoff): 5.1 min on 4 vCPUs (Intel Xeon)."]}}